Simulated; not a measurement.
{"formula": "SrCaP2", "space_group": "P-62m", "property": "point defect", "of": {"defect": "O on P's site", "site": ["P", "2e", 0, 0, 0.194]}, "method": {"name": "HSE06 supercell at one k-point, with the atoms held where r²SCAN+rVV10 left them after a search in PBEsol, and corrected for its size", "program": "VASP 6.6.1, with our DFT code for the band gap and the permittivities, and pydefect 0.10.1 for the correction"}, "notes": ["Charges from +1 to −1 were calculated, in a supercell of 48 atoms whose images lie 9.8 Å apart. There, at one mean-value k-point, away from Γ, VASP relaxed eleven defect structures with PBEsol, and then, with r²SCAN+rVV10, the best at each charge that the defect held. A relaxation stops, often at its first step in the second functional, once it is predicted to gain under 4 meV more in the first or 8 meV in the second, and that gain is counted. One that runs out of steps may have up to 50 meV left. The size correction (after Kumagai and Oba) uses a static permittivity of 9.7 to 14.4 by axis. Of two sites it is on the one that is lowest at a charge of +1, by 0.09 eV in PBEsol. Its other charges were started only there, and on another site its levels may differ.", "Only the nearest neighbours are listed, so longer bonds may be left out.", "A shallow level's depth isn't the hybrid's own, since the model takes its mass and permittivity from the study in r²SCAN."], "caution": "Some of these results are doubtful; see the notes after them.", "values": {"host_band_gap_eV": 1.14, "stable_charges": [0, -1], "transition_levels": [{"charges": "0/-1", "above_valence_band_eV": 0.06, "below_conduction_band_eV": 1.07, "kind": "shallow acceptor"}]}, "structure": {"cell": {"a": 7.794, "c": 5.924}, "sites": [["Sr", "3f", 0.3618, 0, 0], ["Ca", "3g", 0.6927, 0, 0.5], ["P", "2e", 0, 0, 0.194], ["P", "4h", "1/3", "2/3", 0.3093]], "relaxed_in": "r²SCAN+rVV10", "starting_structure": "a calculated one, made by putting other elements into a structure from the Materials Project or the Crystallography Open Database and relaxing it with the learned potential PET-OMat"}, "ground_state": {"method": "r²SCAN+rVV10", "program": "our DFT code", "energy_above_hull_meV_per_atom": 0, "magnetic_order": "none"}, "notes_on_the_results": {"notes": ["VASP then ran HSE06 on two of the defect's structures and on the perfect cell, with the atoms held. Those are the states that were stable in r²SCAN or might become so, and the hybrid hasn't tested any other charge. The valence-band top is the perfect cell's highest level, moved by r²SCAN's step from its k-point to the true top, and the gap of 1.1 eV is HSE06's by our DFT code.", "As the Fermi level rises through the gap, the defect's charge goes from 0 to −1. (0/−1) is shallow: no deeper state of its hole was found, and a hydrogen-like model with a calculated band mass of 0.57 free-electron masses binds it by roughly 0.064 eV. No positive state was found to be stable in the gap.", "Counting from the valence-band top, the study from r²SCAN+rVV10's energies, in the same gap, has (0/−1) shallow, about 0.064 eV from the valence-band top by a hydrogen-like model.", "At a charge of −1, it has 3 Ca at 2.30 Å, where P had 1 P at 2.30 Å (of which 1 P is now 3.42 Å away), and lies 0.9 Å off the site.", "In HSE06 some of the charge is in a band at a charge of 0, so that state is left out.", "These further numbers aren't settled. A state at a charge of 0 isn't counted, since some of the charge is in a band. If it is counted, then by HSE06's own states, at 0 and −1, (0/−1) lies 0.01 eV inside the valence band. The energy of so spread a hole depends on the cell. At its one k-point, the perfect crystal's highest filled level lies 0.28 eV below the valence-band top, and the hole gains up to 0.10 eV by exchange with itself.", "The remaining notes are on the crystal's structure and ground state.", "At its size, the gap in r²SCAN+rVV10 is typically 20 to 40% too narrow, by our tests, and can be under half the real one."], "on_the_method": {"known_error": "Twenty donors' levels were 0.13 eV from measured ones on average, but the eight deeper than 0.1 eV were 0.3 off and the worst 1.2."}}, "run_times": {"this_property": ["Our DFT code, r²SCAN single point, 2 runs (12 atoms): 8 s (36 k-points) and 18 s (175 k-points) on 4 vCPUs (AMD EPYC).", "Our DFT code, r²SCAN single point with band energies (12 atoms, 96 k-points, bands at 65 k-points): 12 s on 16 vCPUs (AMD EPYC).", "Our DFT code, r²SCAN single point with band energies, 2 runs (12 atoms, 96 k-points): 12 s (bands at 6 k-points) and 19 s (bands at 22 k-points) on 4 vCPUs (AMD EPYC).", "Our DFT code, HSE06 single point with band energies (12 atoms, 80 k-points, bands at 6 k-points): 1.9 min on 16 vCPUs (Intel Xeon).", "Our DFT code, r²SCAN single point with band energies (12 atoms, 80 k-points, bands at 4 k-points): 12 s on 4 vCPUs (Intel Xeon).", "Our DFT code, r²SCAN DFPT Γ-point phonons, permittivity and Born charges with their ground state (12 atoms, 96 k-points, further k-points of its own for the field's response): 1.7 min on 16 vCPUs (Intel Xeon).", "pydefect, finite-size charge corrections, 17 runs: 2 to 3 s each on 4 vCPUs, summing to 35 s.", "Its runs, timed or not, include those on the perfect crystal, and the semilocal search for the defect's structures."]}}